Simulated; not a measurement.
{"formula": "Y3P2S", "space_group": "P-3m1", "property": "relaxed structure and formation energy", "method": {"name": "r²SCAN", "program": "dft", "known_error": "On compounds other than oxides and halides in our tests, it missed measured formation enthalpies by 0.06 eV per atom and volumes by 1.6% on average. Its competing phases and elements may have used any of our builds. Put on one zero, their energies agreed within 0.13 meV per atom in nine of ten, but about one magnetic run in fifty ended in another state."}, "notes": ["A learned potential took the relaxation's first steps, and DFT finished it. No distortion of lower symmetry was looked for, except any that an order of spins or orbitals brings, so the crystal may be unstable against one.", "The hull is built from a list of measured and predicted phases of these elements, in the same method. Most of those were relaxed by a learned potential and then loosely by DFT, which in a few left the potential's cell as it was.", "In our tests the cohesive energies of 22 transition metals missed by 0.4 eV per atom on average, and a compound carries its elements' errors in proportion.", "The states at the Fermi level are averaged over about 0.1 eV.", "A label such as Y1 counts that element's sites, in the structure's order.", "The formation energy is relative to hcp Y (ferromagnetic in r²SCAN, unlike the real metal; the moments lower that metal by about 40 meV per Y atom), black P (measured enthalpies usually start from red P or else from white P, which lies higher) and orthorhombic S₈."], "values": {"formation_energy_eV_per_atom": -2.069, "energy_above_hull_meV_per_atom": 11, "cohesive_energy_eV_per_atom": 5.75, "band_gap_eV": 0.0, "states_at_fermi_level_per_eV_per_atom": 0.22, "unenhanced_sommerfeld_coefficient_mJ_per_K2_per_mol_of_atoms": 0.52, "density_g_per_cm3": 4.46, "volume_Å3_per_atom": 22.38, "magnetic_order": "none", "dimensions_of_bonding": 3, "is_polar": false, "nearest_neighbours_Å": {"Y–P": 2.76, "Y–S": 2.86}, "neighbours": {"Y1": "6 P at 2.83 Å [YP₆ octahedron]", "Y2": "3 P at 2.76 Å and 3 S at 2.86 Å [YP₃S₃ octahedron]", "P": "6 Y (3 at 2.76 and 3 at 2.83 Å)", "S": "6 Y at 2.86 Å"}, "shortest_distances_of_other_pairs_Å": {"Y–Y": 3.92}, "lowest_mixture_of_other_formulas": [{"formula": "Y4P3S", "space_group": "I4/mmm", "share_of_atoms": 0.667, "formation_energy_eV_per_atom": -2.04, "structure_is_from": "Alexandria"}, {"formula": "Y2PS", "space_group": "R-3m", "share_of_atoms": 0.333, "formation_energy_eV_per_atom": -2.142, "structure_is_from": "the Materials Project"}], "energy_above_that_mixture_meV_per_atom": 5}, "structure": {"cell": {"a": 3.986, "c": 9.759}, "sites": [["Y", "1a", 0, 0, 0], ["Y", "2d", "1/3", "2/3", 0.3256], ["P", "2d", "1/3", "2/3", 0.8307], ["S", "1b", 0, 0, 0.5]], "relaxed_in": "r²SCAN", "before_relaxation": {"source": "a calculated one from the Open Quantum Materials Database", "space_group": "P-3m1", "cell": {"a": 3.986, "c": 9.756}, "sites": [["Y", "1a", 0, 0, 0], ["Y", "2d", "1/3", "2/3", 0.3253], ["P", "2d", "1/3", "2/3", 0.8311], ["S", "1b", 0, 0, 0.5]]}}, "notes_on_the_results": {"notes": ["Through its 6 P, Y1 shares edges with 12 Y, and corners with 6 Y (Y–P–Y 178°). Through its 3 P and 3 S, Y2 shares edges with 12 Y, and corners with 6 Y (Y–P/S–Y 178 to 180°).", "The crystal lies 11 meV per atom above another structure of this formula, one from OQMD in space group Immm. That structure has a formation energy of −2.080 eV per atom and 22.3 Å³ per atom, and is listed with 6 atoms in its primitive cell. On its own mesh of k-points, that structure's gap is zero in r²SCAN.", "No lower state came from starting with parallel spins."]}, "run_times": {"relaxation_and_ground_state": ["The learned potential PET-MAD, first guess at the structure, which DFT may not use (6 atoms): 17 s on 4 vCPUs (Intel Xeon).", "r²SCAN single point, 5 runs (6 atoms): from 7 s (72 k-points, spin-polarised) to 13 s (735 k-points) on 4 vCPUs (AMD EPYC), summing to 42 s.", "r²SCAN relaxation (6 atoms, 400 k-points, 4 steps): 17 s on 4 vCPUs (AMD EPYC).", "r²SCAN single point with band energies (6 atoms, 400 k-points, bands at 235 k-points): 12 s on 4 vCPUs (AMD EPYC).", "Together these used 5.9 vCPU-minutes."]}}